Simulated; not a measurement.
{"formula": "Ba3Sr3Bi2N2", "space_group": "P6_3/mmc", "property": "Bader charges", "method": {"name": "r²SCAN+rVV10, with Bader's analysis of the density", "program": "our DFT code", "known_error": "In our tests on over 100 crystals, our DFT code's and VASP's mean charges of an element differed by 0.01 e in the median, and by about 0.3 e at most, in perchlorates, where our DFT code's match a calculation with all the electrons."}, "notes": ["Sites are numbered by element in the order of the structure's list, and are given only where an element's atoms differ by 0.05 e or more.", "A Bader charge is not an oxidation state: in a salt it's usually smaller, and in an alloy it also counts how the atoms share the space.", "Our own script averages the atoms' charges, and gives any maximum of the density on a bond between two like atoms of a non-metal or metalloid to those atoms.", "The values leave out spin–orbit coupling.", "The remaining notes are on the crystal's structure and ground state.", "The ground state's two gaps alone don't show whether spin–orbit coupling has inverted the bands.", "Without spin–orbit coupling, the gap in r²SCAN+rVV10 of a compound of Pb, Bi or Po can be far wider than the real one, as it is in PbTe and Bi₂Te₃.", "With spin–orbit coupling a gap in r²SCAN+rVV10 is usually too narrow, unless the bands are inverted, so it needn't be nearer the real one than the gap without."], "values": {"mean_charges_e": {"Ba": 1.2, "Sr": 1.38, "Bi": -1.96, "N": -1.92}, "charges_of_unlike_sites_e": {"Bi1": -1.98, "Bi2": -1.93}, "mean_basin_volumes_Å3": {"Ba": 28.4, "Sr": 21.2, "Bi": 59.5, "N": 19.8}}, "structure": {"cell": {"a": 7.496, "c": 12.632}, "sites": [["Ba", "6h", 0.8261, 0.6522, 0.25], ["Sr", "6g", 0.5, 0, 0], ["Bi", "2a", 0, 0, 0], ["Bi", "2c", "1/3", "2/3", 0.25], ["N", "4f", "1/3", "2/3", 0.6143]], "relaxed_in": "r²SCAN+rVV10", "starting_structure": "a calculated one from the Materials Project"}, "ground_state": {"method": "r²SCAN+rVV10", "program": "our DFT code", "energy_above_hull_meV_per_atom": 11, "magnetic_order": "none"}, "run_times": {"this_property": ["Our DFT code, r²SCAN+rVV10 single point with Bader charges (20 atoms, 75 k-points): 38 s on 4 vCPUs (AMD EPYC)."]}}